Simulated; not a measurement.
{"formula": "Sr2Ir2Zn3", "space_group": "C2/m", "property": "orbital make-up of the electronic states", "method": {"name": "r²SCAN, with Löwdin's projections of the states", "program": "our DFT code", "known_error": "In our tests on 61 crystals, our DFT code and VASP agreed within 0.05 eV on a centre and 1 point on a share nine times in ten, but another choice of orbitals often changes a share by 10 to 60% of itself, and typically moves a centre by 0.1 eV, or by 0.3 for an early metal's d and 0.7 for a metal's p."}, "notes": ["Our DFT code projects the states on free atoms' orbitals, made orthogonal by Löwdin's method, and our own script averages over energy, so counts and shares are approximate.", "A shell's centre is the mean energy of the middle 80% of its filled states, over all its element's atoms, and its marks are the means around their 10% and 90% points. Its count includes its share of the bonds, so a formally empty shell has one too.", "In our tests against measurement (in arXiv:1505.05245 and arXiv:2007.11150), r²SCAN put the d states of Zn and Cd 1.6 to 3.2 eV too high.", "Energies are from the Fermi level, and states are counted down to −12 eV, or −17 for Zn 3d. A shell may have gaps between its marks, so its centre is a mean and needn't be a level. Weight in a distant band can pull a mark far out, and the centre too.", "Densities of states are of both spins, and are converged to about 5%, except beside narrow peaks and in dips. Those at the Fermi level are averaged over about 0.1 eV, so beside a steep edge they take in its tail.", "The empty d shell of Sr is projected on for the shares, and not for the counts.", "The d shell of Sr is wide enough to take in part of the neighbours' states, so its weight at the Fermi level can be too high.", "These states are calculated without spin–orbit coupling, which would split Ir 5d."], "caution": "Some of these results are doubtful; see the notes after them.", "values": {"filled_shells": {"Ir 5d": {"electrons_per_atom": 8.7, "centre_eV": -2.16, "lower_mark_eV": -4.1, "upper_mark_eV": -0.9}, "Zn 3d": {"electrons_per_atom": 10.0, "centre_eV": -7.23, "lower_mark_eV": -7.6, "upper_mark_eV": -6.8}}, "states_at_the_fermi_level_per_eV_per_atom": 0.44, "mean_states_per_eV_per_atom_in_ranges_from_the_fermi_level": {"−1.5 to 0 eV": 0.62, "−0.3 to 0 eV": 0.52, "0 to 0.3 eV": 0.39, "0 to 1.5 eV": 0.47}, "shares_at_the_fermi_level_percent": {"Ir 5d": 33, "Sr 4d": 26, "Zn 3d": 1, "the rest": 40}, "states_at_the_fermi_level_per_eV_per_atom_of_its_element": {"Sr 4d": 0.4, "Ir 5d": 0.5, "Zn 3d": 0.014}}, "structure": {"cell": {"a": 10.985, "b": 4.206, "c": 7.37, "beta": 119.32}, "sites": [["Sr", "4i", 0.3628, 0, 0.231], ["Ir", "4i", 0.3724, 0, 0.8055], ["Zn", "2a", 0, 0, 0], ["Zn", "4i", 0.1678, 0, 0.4267]], "relaxed_in": "r²SCAN", "starting_structure": "a calculated one from the Alexandria database"}, "ground_state": {"method": "r²SCAN", "program": "our DFT code", "energy_above_hull_meV_per_atom": 9, "magnetic_order": "none"}, "notes_on_the_results": {"notes": ["Within 1.5 eV of the Fermi level the density of states, per eV and atom and averaged over about 0.1 eV, is highest (1.02) at −1.15 eV. Within 1.5 eV of the Fermi level it is lowest (0.38) at −0.60 eV.", "The rest of the states lies in shells that aren't named, such as most elements' outer s, or in no orbital, as between the atoms. At the Fermi level it is so large that the named shells are a poor description. Most metals' empty p shells aren't projected on, so their neighbours' counts and shares take in part of that weight."]}, "run_times": {"this_property": ["Our DFT code, r²SCAN single point with density of states, 2 runs (7 atoms, 10×10×10 k-mesh, 18×18×18 k-mesh for the density of states): 69 to 78 s each on 16 vCPUs (AMD EPYC).", "Of these, the runs added for the analysis of the shells (methods run: r²SCAN) used 18 vCPU-minutes.", "Of these, the runs added for the analysis of the Fermi level (methods run: r²SCAN) used 21 vCPU-minutes.", "A calculation may also rest on runs that weren't added for it."]}}